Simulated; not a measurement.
{"formula": "Nb2FeRuSb2", "space_group": "Pm", "property": "elastic stiffness", "method": {"name": "r²SCAN, from the stresses under strains of about 1% with the atoms relaxed, at 0 K", "program": "dft", "known_error": "In our tests of r²SCAN on semiconductors and insulators without moments, the bulk modulus was typically 6% from the measured one (167 crystals), and the shear modulus 4%, mostly too high (57)."}, "notes": ["The constants are the independent ones, in Voigt's notation, with x along a and y in the plane of a and b.", "The first three moduli are a polycrystal's, as Hill's means of Reuss's and Voigt's bounds, and they give the sound speeds and the Debye temperature. The hydrostatic bulk modulus is a single crystal's, in the limit of zero pressure. The minimum conductivity is Cahill's estimate of what vibrations alone would carry in the same solid fully disordered, at high temperature, and isn't the crystal's.", "An elastically stable crystal can still have unstable vibrations.", "The values leave out spin–orbit coupling.", "The remaining notes are on the crystal's structure and ground state.", "r²SCAN puts the magnetic metals Cr, Fe and Co too low in energy beside many of their compounds, so one that has been made can seem unstable, most of all where that element is among its competing phases."], "caution": "The crystal's structure or ground state is in some doubt; see the notes after the results.", "structure": {"cell": {"a": 7.414, "b": 4.271, "c": 14.187, "beta": 99.87}, "sites": [["Nb", "1a", 0, 0, 0], ["Nb", "1a", 0.2429, 0, 0.7509], ["Nb", "1a", 0.4916, 0, 0.5025], ["Nb", "1a", 0.7459, 0, 0.2431], ["Nb", "1b", 0.0042, 0.5, 0.5035], ["Nb", "1b", 0.2452, 0.5, 0.2435], ["Nb", "1b", 0.4999, 0.5, 0.0033], ["Nb", "1b", 0.757, 0.5, 0.7548], ["Fe", "1a", 0.1857, 0, 0.5649], ["Fe", "1a", 0.6863, 0, 0.0624], ["Fe", "1a", 0.9395, 0, 0.8155], ["Fe", "1b", 0.1859, 0.5, 0.061], ["Ru", "1a", 0.4324, 0, 0.3092], ["Ru", "1b", 0.4364, 0.5, 0.8149], ["Ru", "1b", 0.6864, 0.5, 0.5661], ["Ru", "1b", 0.9355, 0.5, 0.3096], ["Sb", "1a", 0.1233, 0, 0.3799], ["Sb", "1a", 0.3708, 0, 0.1189], ["Sb", "1a", 0.6331, 0, 0.879], ["Sb", "1a", 0.8816, 0, 0.6299], ["Sb", "1b", 0.1191, 0.5, 0.878], ["Sb", "1b", 0.3658, 0.5, 0.6254], ["Sb", "1b", 0.6234, 0.5, 0.3759], ["Sb", "1b", 0.8724, 0.5, 0.1187]], "relaxed_in": "r²SCAN", "starting_structure": "a calculated one from the Open Quantum Materials Database"}, "values": {"bulk_modulus_GPa": 179, "shear_modulus_GPa": 78.7, "young_modulus_GPa": 206, "poisson_ratio": 0.31, "elastically_stable": true, "elastic_constants_GPa": {"C11": 280, "C12": 126, "C13": 133, "C22": 277, "C23": 132, "C33": 275, "C44": 87.2, "C55": 86.7, "C66": 76.4, "C15": 10.6, "C25": -9.0, "C35": 0.5, "C46": -11.1}, "density_g_per_cm3": 8.8, "hydrostatic_bulk_modulus_GPa": 179, "bulk_modulus_bounds_GPa": [179, 179], "shear_modulus_bounds_GPa": [77.9, 79.4], "universal_anisotropy_index": 0.1, "bulk_over_shear_modulus": 2.28, "young_moduli_along_x_y_z_GPa": [195, 194, 189], "linear_compressibilities_along_x_y_z_per_TPa": [1.85, 1.89, 1.84], "longitudinal_sound_speed_km_per_s": 5.68, "transverse_sound_speed_km_per_s": 2.99, "mean_sound_speed_km_per_s": 3.34, "debye_temperature_K": 377, "minimum_lattice_thermal_conductivity_W_per_m_K": 0.93}, "ground_state": {"method": "r²SCAN", "program": "dft", "energy_above_hull_meV_per_atom": 15, "magnetic_order": "none"}, "notes_on_the_results": {"notes": ["The remaining notes are on the crystal's structure and ground state.", "Without spin–orbit coupling, a narrow gap in r²SCAN of a compound of Sb, Te, Hg or Tl can be too wide as well as too narrow."]}, "run_times": {"this_property": ["r²SCAN relaxation in a fixed cell for the elastic constants, 8 runs (24 atoms, 120 k-points): from 1.9 min to 7.0 min (both of those: 5 steps) on 16 vCPUs (Intel Xeon), summing to 34 min."]}}